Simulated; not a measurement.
{"formula": "BaMnIn2I6", "space_group": "R3", "property": "Bader charges", "method": {"name": "r²SCAN+U+rVV10 (U = 1.7 eV on Mn), with Bader's analysis of the density", "program": "our DFT code", "known_error": "In our tests on over 100 crystals, our DFT code's and VASP's mean charges of an element differed by 0.01 e in the median, and by about 0.3 e at most, in perchlorates, where our DFT code's match a calculation with all the electrons."}, "notes": ["A Bader charge is not an oxidation state: in a salt it's usually smaller, and in an alloy it also counts how the atoms share the space.", "Our own script averages the atoms' charges, and gives any maximum of the density on a bond between two like atoms of a non-metal or metalloid to those atoms.", "The values leave out spin–orbit coupling.", "The remaining notes are on the crystal's structure and ground state.", "In our tests on five chlorides and bromides, the gap in r²SCAN with a U was up to 1.5 eV too narrow.", "r²SCAN+U+rVV10 can choose the wrong magnetic order, or give one to a crystal that really has none."], "caution": "The crystal's structure or ground state is in some doubt; see the notes after the results.", "values": {"mean_charges_e": {"Ba": 1.5, "Mn": 1.24, "In": 0.65, "I": -0.67}, "mean_basin_volumes_Å3": {"Ba": 29.3, "Mn": 13.8, "In": 34.6, "I": 52.2}}, "structure": {"cell": {"a": 8.497, "c": 20.708}, "sites": [["Ba", "3a", 0, 0, 0], ["Mn", "3a", 0, 0, 0.4953], ["In", "3a", 0, 0, 0.2868], ["In", "3a", 0, 0, 0.7959], ["I", "9b", 0.0248, 0.4045, 0.237], ["I", "9b", 0.0687, 0.687, 0.0752]], "relaxed_in": "r²SCAN+U+rVV10 (U = 1.7 eV on Mn)", "starting_structure": "a calculated one from the Alexandria database"}, "ground_state": {"method": "r²SCAN+U+rVV10", "program": "our DFT code", "energy_above_hull_meV_per_atom": 105, "magnetic_order": "antiferromagnetic", "kind_of_order_is_decided_in_this_method": false}, "notes_on_the_results": {"notes": ["The remaining notes are on the crystal's structure and ground state.", "The magnetic order is undecided, since the lowest states are too close to rank with confidence. The spins lie 8.5 Å or more apart and hardly couple, so they would be paramagnetic at all but the lowest temperatures.", "The gap depends on the order: in r²SCAN+U+rVV10 and on the same k-points, another state, with a net moment of 5.0 μB per formula unit, has a gap that is 0.06 eV narrower."]}, "run_times": {"this_property": ["Our DFT code, r²SCAN+U+rVV10 single point with Bader charges (20 atoms, 64 k-points, spin-polarised): 4.5 min on 16 vCPUs (Intel Xeon)."]}}